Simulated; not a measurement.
{"title": "Selective deposition: MoCl₅ [molybdenum pentachloride] on a layer of the inhibitor nPrCOOH [butanoic acid] on bare Mo(110)", "layer": {"each_molecule_binds_by": "nPrCOOH → C₄H₇O* + O* + ½ H₂", "molecules_in_the_full_cell": 6, "molecules_per_nm2": 3.9, "note": "The layer is taken as given here, whether or not it would form and last at a process's temperature."}, "notation": "A star marks what is bound to the surface, and an inhibitor's group is written as its formula in square brackets.", "series": [{"series": "Selective deposition: MoCl₅ [molybdenum pentachloride] on a layer of nPrCOOH [butanoic acid] on each surface", "what_changes": "the surface"}, {"series": "Selective deposition: each precursor on a layer of nPrCOOH [butanoic acid] on bare Mo(110)", "what_changes": "the precursor"}, {"series": "Selective deposition: MoCl₅ [molybdenum pentachloride] on a layer of each inhibitor on bare Mo(110)", "what_changes": "the inhibitor"}], "method": {"slab": "The slab was cut from the bulk crystal, with 4 atomic layers. The lowest 2 are held at the bulk's places. Its pattern was then repeated in a wider cell. Learned potentials proposed the layer's packing. For this record DFT relaxed all but the 44 held atoms of the slab's 166 (Mo₈₈C₂₄H₄₂O₁₂), in a periodic cell of 12.96 by 13.34 Å at 117° (1.54 nm²) that is 27.5 Å high. Those atoms and that height are the full layer's.", "dft": "Plane-wave PAW DFT, with a cutoff of 540 eV (around which the plane waves fade out), a 2×2 mesh of k-points shifted from Γ by 0.5 and 0.5 of a step, Gaussian smearing of 0.2 eV and a dipole correction. Each gas is one molecule in a box, at the same cutoff. Structures were converged on r²SCAN+rVV10's own forces, to 0.05 eV/Å, or at worst 0.1, unless a doubt says otherwise, by our optimiser, in which a learned potential only chooses the next point. Each energy is then a single point with a search for lower electronic states, magnetic ones included. The values in optB88-vdW and rev-vdW-DF2 are such single points on r²SCAN+rVV10's structures, and not those methods' own minima or saddles.", "search": "The structures were proposed by the potential PET-MAD (PET-MAD-S 1.6, learned from r²SCAN without spin), with D3(BJ) added. For binding, the whole precursor was dropped on the layer from up to 32 starts, and the lowest were briefly annealed with the layer. A reaction's own start counts as bound too, unless the potential's way in to it has a hump that would hinder it. A lower start behind such a hump is noted, or listed as a reaction if it binds by over 1.8 eV. Each search's energies count from the lowest, in DFT, of a few forms of the layer alone, among them any lower one that it had itself made. These reactions were searched, unless a note says otherwise: the sort that is fastest on the clean face and up to two others, at the roomiest places that the layer leaves, and the likeliest of a few sorts of attack on the inhibitor. For each, the precursor was lowered into the layer from up to 32 starts, held with its bonds half made, and annealed. The lowest structures were climbed to saddles, or scanned along those bonds. Where the top was low, the precursor was also drawn back out by stages, to look for a higher point on its way in. DFT then converged the best path's top and its products, but didn't follow the path between them. A saddle has a negative curvature in DFT along the reacting bonds, and may have soft unstable motions besides. Where none was reached, the top is a structure that springs held, without the springs' energy, which can lie above or below the true saddle. Where the way in has a top too, the values are for the one whose free energy at 500 K is estimated to be higher, and each rate takes whichever is higher by its own method and temperature. A second learned potential also annealed some of the best structures, and its structure is used where DFT found that clearly lower. A lower pose or path, or another reaction altogether, may exist.", "warnings": "The optimiser's points go through the program's interface for dynamics, which can warn of a trajectory's energy whenever the search jumps to an unrelated structure. A real change of electronic state at a given structure shows against its single point, and is then listed as a doubt.", "states": "All of these are r²SCAN+rVV10's, unless a key names another method. An atom's number is its place in the cell, and a bonded neighbour is any atom within about 1.3 times the sum of the covalent radii, which at a saddle can be a mere contact. Energies count from the surface before the step, with any arriving gas far away. Atoms' moments are Hirshfeld's. The dipole is the whole cell's, and is positive where its positive end is on top. The room above a site is the mean distance to the inhibitors' nearest heavy atom from points 1.5, 3 and 4.5 Å above it, each counted up to 6 Å. Positions are those of the precursor and the atoms that hold it, with the vacuum along +z.", "rates": "Rates are by transition-state theory, from each named method's energies on r²SCAN+rVV10's structures, with a value for each temperature. The spread is the range of the methods' logarithms. rev-vdW-DF2 and optB88-vdW are close kin, so their agreement shows little. Gases are ideal, with their translation, rigid rotation, symmetry number and spin. Vibrations from the clean face are r²SCAN+rVV10's harmonic ones for the same sort of state without the inhibitor, so they leave out any entropy that crowding takes. Estimated vibrations come from a rule of ours, which turns a gas's rigid motions into soft vibrations and is fitted to calculated ones, so their prefactors are only typical ones. On 919 calculated states, most of them outside that fit, it misses the free energy's thermal part by 12% on average (about 13-fold in a rate at 280 °C), and by far more with bulky ligands, so it's shifted to match a like calculated state where there is one. Every site is taken to cover 0.2 nm², to match the calculated one, to ignore its neighbours and to trap each molecule that strikes it while it's empty. Desorption follows from that by detailed balance. “At once” marks a constant over kT/h, about 10¹³ s⁻¹, where this theory fails and no spread is given. A reaction's rate is how fast an unreacted site is converted for good, if that were its only reaction. A product can fall back until its by-product leaves, or until a further step uses it up, which is assumed to take a second. Only the time that a site spends unreacted is counted, so a rate can exceed that step's. The rate includes the wait for a molecule, so it can't exceed the collisions, and methods that all reach that limit may still differ on the barrier. Tunnelling, other conformers and a weakly bound molecule's free gliding are left out, so the spread isn't the whole error. These are single steps on an ideal face, and not rates of growth."}, "known_errors": ["This method's transition states missed our check against measurements: r²SCAN+rVV10 put 18 of 19, mostly of small molecules on silicon and metals, lower against the gas than experiments do, and was off by 0.38 eV on average (76% of their mean size, or 3.7 decades in a rate at 250 °C), and rev-vdW-DF2 by 0.30 eV (59%). A second check judged r²SCAN+rVV10's mean errors by pass marks that we fixed beforehand. Its measurements are mostly of small molecules, and its desorptions mostly of weakly bound ones, near 200 K. The 55 free-energy barriers to desorption from metals were 22% off, mostly too high, which passes, but is no better than guessing one value for all (rev-vdW-DF2 was 30% off, mostly too low, and misses). Without Au and Ag r²SCAN+rVV10's error is 32%, which would miss. The 31 on bare oxides and graphite were 18% off, which passes (rev-vdW-DF2 was 29% off, and misses). The 20 prefactors of desorption were 1.5 decades off, mostly too high, which only just passes, but is no better than guessing one value for all. The 16 free-energy barriers to a first reaction on metals were 26% off, mostly too low, which misses (rev-vdW-DF2 was 26% off, mostly too low, and misses). The 14 free-energy barriers to a layer's decomposition on metals were 51% off, mostly too high, which misses, and is no better than guessing one value for all (rev-vdW-DF2 was 50% off, and misses). The worst was four times too high, in a perfect layer that left its fragments no free site, and 3 more layers gave no value. The 10 chances that a precursor reacts at a collision were 4.2 decades off, too high in 8, which misses, and is no better than guessing one value for all (rev-vdW-DF2 was 4.0 decades off, too high in 8, and misses). About half of those references are our estimates from the dose that saturates a face, whereas the calculation is for its best site. The 12 chances that H₂ or CH₄ reacts at a collision with a metal were 1.6 decades off, too high in 12, which passes (rev-vdW-DF2 was 1.0 decades off, too high in 10, and passes). The 43 full layers' densities were 27% off, which misses. On metals the outcome was right for 42 of 43 molecules that react on heating, and 18 of 27 that leave whole, which misses. Another 5 of its slowest cases hadn't ended. No rate was checked for a precursor of Mo, Ru or Hf, on a native oxide, or for any precursor on a layer.", "The layer is one packing in a small periodic cell, on an ideal slab, and a missing molecule repeats in every cell. A real layer has a range of gaps, and boundaries and dirt, and can spread aside to make room. A co-reactant can also change it, as by hydrolysing a silane's remaining ligands. So these numbers don't say whether a real film grows. No barrier in a layer has been checked against a measurement.", "Forty cases on layers were searched again, from another seed and with twice the effort. In r²SCAN+rVV10, 76 bound states moved by 0.06 eV on average (5% of the binding), and three were lower by 0.2 to 0.9 eV. 126 reactions' tops moved by 0.15 eV (13% of their mean distance from the gas's level): 12 were lower by 0.2 to 1.3 eV, and 14 higher by 0.2 to 1.0. So the fastest rate at 250 °C moved over a hundredfold on 17 of 75 faces. Both searches share their potentials and their rules for sites, and can miss the same path.", "Outside the rates, energies are electronic ones, extrapolated to no smearing, with no zero-point, thermal or entropy terms and no spin–orbit coupling. They hold for this slab and coverage, and the slab's size wasn't varied for this case.", "These are calculated steps on ideal slabs, and no forecast of whether or where a film grows, even where the methods agree. A rule that we built on such steps called 22 of 50 published cases of selective deposition rightly (44%), where always saying “no selectivity” gets 25."], "on_the_full_layer": {"the_layer_alone": {"room_above_the_roomiest_site_Å": 2.2, "work_function_eV": 3.97, "dipole_e_Å": 0.73}, "binding": {"doubts": ["Some of these results are doubtful; see the notes after them."], "value": {"quantity": "adsorption energy of the whole precursor, which is negative where it binds", "eV": {"r²SCAN+rVV10": -1.31, "optB88-vdW": -1.27, "rev-vdW-DF2": -1.0}, "agreement": "The slab's 3 methods with dispersion agree on the sign, and span 0.31 eV, or 24% of r²SCAN+rVV10's value."}, "held_by": "the charge that it has traded with the surface, with no bond or hydrogen bond, going by distances", "shortest_distances_Å": {"its Cl to an inhibitor's H": 2.64}, "height_of_its_Mo_above_the_undisturbed_layer's_highest_heavy_atom_Å": 1.1, "bader_charge_of_the_bound_molecule_e": -0.61, "notes_on_the_results": {"doubts": ["The bound precursor is partly or wholly an ion, with no bond to the face or the layer. Such ions repel, so this binding holds only for about one to a cell, and doesn't show that they would fill the sites. No hybrid checked that transfer of charge, which semilocal functionals tend to overstate."]}}, "reactions": [{"sort": "scission of its Mo–Cl bond", "equation": "MoCl₅ → MoCl₄* + Cl*, where the product has changes beyond this equation (1 more Cl parted from the Mo)"}, {"sort": "an attack at the O that anchors the inhibitor, with a ligand going to the face's Mo", "equation": "[O]* + MoCl₅ → Cl* + [O]MoCl₄", "outcome": "DFT converged a saddle. On the way in between the inhibitors, the potential found no hump that lay above both its own top of the reaction and a level 1.1 eV under the gas.", "doubts": ["Some of these results are doubtful; see the notes after them."], "values": [{"quantity": "energy of the saddle, from the layer and the gas apart", "eV": {"r²SCAN+rVV10": -0.7, "optB88-vdW": -0.44, "rev-vdW-DF2": -0.11}, "agreement": "The slab's 3 methods with dispersion agree on the sign, and span 0.59 eV, or 84% of r²SCAN+rVV10's value."}, {"quantity": "barrier, from the bound precursor to the saddle", "eV": {"r²SCAN+rVV10": 0.61, "optB88-vdW": 0.84, "rev-vdW-DF2": 0.89}, "agreement": "The slab's 3 methods with dispersion span 0.28 eV, or 46% of r²SCAN+rVV10's value."}, {"quantity": "reaction energy with all the products on the surface, from the layer and the gas apart", "eV": {"r²SCAN+rVV10": -1.46, "optB88-vdW": -1.48, "rev-vdW-DF2": -1.2}, "agreement": "The slab's 3 methods with dispersion agree on the sign, and span 0.28 eV, or 19% of r²SCAN+rVV10's value."}, {"quantity": "reaction energy with its last product in the gas, from the layer and the gas apart", "eV": {"r²SCAN+rVV10": -0.02, "optB88-vdW": -0.15, "rev-vdW-DF2": -0.18}, "agreement": "The slab's 3 methods with dispersion agree on the sign, and span 0.16 eV."}], "states": [{"state": "the reaction's top", "energy_eV": -0.7, "lengths_Å": {"Mo167–O114": 2.39, "Mo167–Cl168": 2.86, "Cl168–Mo84": 2.53, "O114–Mo84": 2.16}, "height_of_its_Mo_above_the_undisturbed_layer's_highest_heavy_atom_Å": -1.5, "bonded_neighbours_Å": {"Mo84": "O114 2.16, O119 2.19, Cl168 2.53, 10 Mo at 2.71 to 3.25", "O114": "Mo75 2.06, Mo84 2.16, Mo67 2.20, Mo167 2.39", "Mo167": "Cl172 2.29, Cl171 2.30, Cl170 2.34, Cl169 2.36, Cl168 2.86, O114 2.39", "Cl168": "Mo71 2.50, Mo84 2.53, Mo88 2.75, Mo167 2.86"}, "bader_charges_e": {"Mo84": 0.61, "O114": -1.17, "Mo167": 1.83, "Cl168": -0.6}, "moments_muB": {"cell": 2.27, "Mo84": 0.0, "O114": 0.01, "Mo167": 1.85, "Cl168": 0.02}, "work_function_eV": 5.18, "dipole_e_Å": -0.31}, {"state": "the products on the surface", "energy_eV": -1.46, "lengths_Å": {"Mo167–O114": 1.67, "Mo167–Cl168": 4.21, "Cl168–Mo84": 2.51, "O114–Mo84": 3.89}, "height_of_its_Mo_above_the_undisturbed_layer's_highest_heavy_atom_Å": -0.3, "bonded_neighbours_Å": {"Mo84": "O119 2.10, Cl168 2.51, 10 Mo at 2.64 to 3.22", "O114": "Mo167 1.67", "Mo167": "O114 1.67, Cl172 2.31, Cl171 2.32, Cl169 2.35, Cl170 2.35", "Cl168": "Mo71 2.44, Mo84 2.51, Mo88 2.54"}, "bader_charges_e": {"Mo84": 0.43, "O114": -0.8, "Mo167": 2.22, "Cl168": -0.54}, "moments_muB": {"cell": 0.89, "Mo84": 0.0, "O114": -0.05, "Mo167": 0.73, "Cl168": 0.0}, "work_function_eV": 5.57, "dipole_e_Å": -0.63}, {"state": "the surface without what leaves", "energy_eV": -0.02, "lengths_Å": {"Cl168–Mo84": 2.62}, "bonded_neighbours_Å": {"Mo84": "O119 2.17, Cl168 2.62, 10 Mo at 2.65 to 3.16", "Cl168": "Mo75 2.45, Mo84 2.62, Mo67 2.67"}, "bader_charges_e": {"Mo84": 0.35, "Cl168": -0.61}, "work_function_eV": 4.01, "dipole_e_Å": 0.7}], "positions_Å": {"the reaction's top": "Mo67 6.24 6.47 12.74; Mo71 7.93 1.57 12.61; Mo75 5.73 3.78 12.64; Mo84 8.39 4.28 12.80; Mo88 10.60 2.15 12.67; O114 6.75 4.81 14.10; Mo167 7.03 4.12 16.37; Cl168 8.81 2.64 14.69; Cl169 8.47 5.96 16.70; Cl170 5.48 2.36 16.39; Cl171 8.24 3.07 18.02; Cl172 5.54 5.25 17.68"}, "notes_on_the_results": {"doubts": ["The surface without what leaves was built afresh from the undisturbed layer, which gave a lower form than the search's own. No path to that form was searched."]}}], "rates": {"celsius": [250, 400, 550], "gas_pressure_Pa": 10, "log10_collisions_with_a_site_per_second": [4.1, 4.1, 4.0], "the_whole_molecule": {"vibrations": "estimated", "entropy_of_adsorption_J_per_mol_K_at_400_C_and_1_bar": -172, "desorption": {"log10_prefactor_per_second_at_400_C": 16.8, "arrhenius_activation_energy_eV_at_400_C": {"r²SCAN+rVV10": 1.16, "rev-vdW-DF2": 0.86, "optB88-vdW": 1.13}, "log10_rate_constant_per_second": {"r²SCAN+rVV10": [5.6, 8.2, 9.7], "rev-vdW-DF2": [8.5, 10.4, 11.6], "optB88-vdW": [5.9, 8.4, 9.9], "spread": [2.9, 2.2, 1.9]}}, "log10_share_of_sites_taken_if_it_did_not_react": {"r²SCAN+rVV10": [-1.5, -4.1, -5.7], "rev-vdW-DF2": [-4.4, -6.3, -7.5], "optB88-vdW": [-1.8, -4.3, -5.9], "spread": [2.9, 2.2, 1.8]}}, "reactions": [{"equation": "MoCl₅ → MoCl₄* + Cl*, where the product has changes beyond this equation (1 more Cl parted from the Mo)"}, {"equation": "[O]* + MoCl₅ → Cl* + [O]MoCl₄, where the inhibitor's group is in square brackets", "vibrations": "estimated", "over_its_transition_state_from_the_bound_molecule": {"log10_prefactor_per_second_at_400_C": 12.0, "arrhenius_activation_energy_eV_at_400_C": {"r²SCAN+rVV10": 0.66, "rev-vdW-DF2": 0.94, "optB88-vdW": 0.89}, "log10_rate_constant_per_second": {"r²SCAN+rVV10": [5.6, 7.0, 7.9], "rev-vdW-DF2": [2.9, 4.9, 6.2], "optB88-vdW": [3.5, 5.4, 6.6], "spread": [2.7, 2.1, 1.7]}}, "log10_reverse_rate_constant_per_second": {"r²SCAN+rVV10": [5.3, 7.0, 8.2], "rev-vdW-DF2": [2.2, 4.6, 6.2], "optB88-vdW": [2.6, 4.9, 6.5], "spread": [3.1, 2.4, 2.0]}, "log10_chance_that_a_colliding_molecule_reacts_before_it_leaves": {"r²SCAN+rVV10": [-0.5, -1.2, -1.8], "rev-vdW-DF2": [-5.6, -5.5, -5.3], "optB88-vdW": [-2.5, -3.1, -3.4], "spread": [5.1, 4.3, 3.5]}, "log10_rate_per_site_per_second_if_it_were_the_only_reaction": {"r²SCAN+rVV10": [3.6, 2.9, 2.3], "rev-vdW-DF2": [-1.5, -1.4, -1.3], "optB88-vdW": [1.7, 1.0, 0.7], "spread": [5.1, 4.3, 3.6]}}]}}, "on_the_layer_with_one_molecule_missing": {"the_layer_alone": {"room_above_the_roomiest_site_Å": 2.5, "work_function_eV": 3.94, "dipole_e_Å": 0.76}, "binding": {"notes_on_the_results": {"doubts": ["No sound bound state of the whole precursor was found, but a pose reacted as DFT relaxed it."]}}, "reactions": [{"sort": "scission of its Mo–Cl bond", "equation": "MoCl₅ → MoCl₄* + Cl*", "outcome": "DFT converged a saddle, which in the learned potential leads from the whole precursor to the products. On the way in between the inhibitors, the potential found no hump that lay above both its own top of the reaction and a level 1.1 eV under the gas.", "doubts": ["Some of these results are doubtful; see the notes after them."], "values": [{"quantity": "energy of the saddle, from the layer and the gas apart", "eV": {"r²SCAN+rVV10": -3.19, "optB88-vdW": -2.65, "rev-vdW-DF2": -2.51}, "agreement": "The slab's 3 methods with dispersion agree on the sign, and span 0.68 eV, or 21% of r²SCAN+rVV10's value."}, {"quantity": "reaction energy with all the products on the surface, from the layer and the gas apart", "eV": {"r²SCAN+rVV10": -3.71, "optB88-vdW": -3.33, "rev-vdW-DF2": -3.17}, "agreement": "The slab's 3 methods with dispersion agree on the sign, and span 0.54 eV, or 15% of r²SCAN+rVV10's value."}], "states": [{"state": "the reaction's top", "energy_eV": -3.19, "lengths_Å": {"Mo154–Cl155": 3.03, "Mo154–Mo67": 2.97, "Cl155–Mo75": 2.52}, "height_of_its_Mo_above_the_undisturbed_layer's_highest_heavy_atom_Å": -2.5, "bonded_neighbours_Å": {"Mo67": "O114 2.15, Cl158 2.49, 11 Mo at 2.63 to 3.23", "Mo75": "O114 2.06, Cl155 2.52, 11 Mo at 2.60 to 3.27", "Mo154": "O114 2.03, Cl159 2.32, Cl156 2.32, Cl157 2.35, Cl158 2.98, Mo67 2.97, Mo75 3.27, Mo70 3.40", "Cl155": "Mo75 2.52, Mo76 2.55, Mo80 2.56"}, "bader_charges_e": {"Mo67": 0.35, "Mo75": 0.39, "Mo154": 1.58, "Cl155": -0.61}, "moments_muB": {"cell": 2.22, "Mo67": -0.04, "Mo75": -0.01, "Mo154": 1.94, "Cl155": 0.02}, "work_function_eV": 4.62, "dipole_e_Å": 0.18}, {"state": "the products on the surface", "energy_eV": -3.71, "lengths_Å": {"Mo154–Cl155": 4.15, "Mo154–Mo67": 2.58, "Cl155–Mo75": 2.49}, "height_of_its_Mo_above_the_undisturbed_layer's_highest_heavy_atom_Å": -2.7, "bonded_neighbours_Å": {"Mo67": "O114 2.09, 11 Mo at 2.58 to 3.11", "Mo75": "O114 2.05, Cl155 2.49, 10 Mo at 2.62 to 3.19", "Mo154": "O114 2.22, Cl159 2.30, Cl157 2.35, Cl156 2.40, Cl158 2.45, Mo67 2.58, Mo70 3.43", "Cl155": "Mo75 2.49, Mo76 2.50, Mo80 2.57"}, "bader_charges_e": {"Mo67": 0.21, "Mo75": 0.45, "Mo154": 1.54, "Cl155": -0.57}, "moments_muB": {"cell": 1.35, "Mo67": -0.16, "Mo75": 0.01, "Mo154": 1.35, "Cl155": 0.0}, "work_function_eV": 4.63, "dipole_e_Å": 0.17}], "positions_Å": {"the reaction's top": "Mo67 6.06 6.47 12.78; Mo70 3.47 6.03 12.93; Mo75 5.70 3.76 12.61; Mo76 5.29 1.07 12.66; Mo80 2.97 3.24 12.70; Mo83 8.82 7.16 12.71; Mo87 6.53 9.15 12.67; Mo154 5.61 5.33 15.48; Cl155 4.60 2.62 14.57; Cl156 3.29 5.48 15.44; Cl157 6.83 3.87 16.85; Cl158 7.30 7.63 14.61; Cl159 5.53 6.93 17.16"}, "notes_on_the_results": {"doubts": ["Bonds that the equation doesn't show have changed in the reaction's top (Mo154–Cl158 parted), and its energy includes that."]}}, {"sort": "the reaction of a pose as DFT relaxed it", "equation": "MoCl₅ → its products* (Mo–Cl parted)", "outcome": "A pose that the learned potential had reached from the gas, with springs keeping the precursor whole, reacted as DFT relaxed it. No barrier before that pose was searched for.", "values": [{"quantity": "reaction energy with all the products on the surface, from the layer and the gas apart", "eV": {"r²SCAN+rVV10": -3.2, "optB88-vdW": -2.67, "rev-vdW-DF2": -2.53}, "agreement": "The slab's 3 methods with dispersion agree on the sign, and span 0.67 eV, or 21% of r²SCAN+rVV10's value."}], "states": [{"state": "the products on the surface", "energy_eV": -3.2, "height_of_its_Mo_above_the_undisturbed_layer's_highest_heavy_atom_Å": -2.4, "bonded_neighbours_Å": {"Mo154": "O114 2.01, Cl159 2.32, Cl156 2.34, Cl157 2.34, Cl155 2.72, Mo67 3.05, Mo75 3.21, Mo70 3.45"}, "bader_charges_e": {"Mo154": 1.63}, "moments_muB": {"cell": 2.02, "Mo154": 1.81}, "work_function_eV": 4.57, "dipole_e_Å": 0.22}]}], "not_searched": ["No further reaction was searched, since in the learned potential the precursor reacts freely with the face itself."], "rates": {"celsius": [250, 400, 550], "gas_pressure_Pa": 10, "log10_collisions_with_a_site_per_second": [4.1, 4.1, 4.0], "reactions": [{"equation": "MoCl₅ → MoCl₄* + Cl*", "vibrations": "from the clean face and estimated", "log10_reverse_rate_constant_per_second": {"r²SCAN+rVV10": [7.6, 8.8, 9.6], "rev-vdW-DF2": [6.3, 7.8, 8.8], "optB88-vdW": [6.1, 7.6, 8.7], "spread": [1.5, 1.2, 0.9]}, "log10_chance_that_a_colliding_molecule_reacts_before_it_leaves": {"r²SCAN+rVV10": [0.0, 0.0, 0.0], "rev-vdW-DF2": [0.0, 0.0, -0.1], "optB88-vdW": [0.0, 0.0, 0.0], "spread": [0.0, 0.0, 0.1]}, "log10_rate_per_site_per_second_if_it_were_the_only_reaction": {"r²SCAN+rVV10": [4.1, 4.1, 4.0], "rev-vdW-DF2": [4.1, 4.1, 3.9], "optB88-vdW": [4.1, 4.1, 4.0], "spread": [0.0, 0.0, 0.1]}}, {"equation": "MoCl₅ → its products* (Mo–Cl parted)", "note": "No barrier was found on the path to its product, so its rate is an upper limit.", "vibrations": "estimated", "log10_rate_per_site_per_second_if_it_were_the_only_reaction": {"r²SCAN+rVV10": [4.1, 4.1, 4.0], "rev-vdW-DF2": [4.1, 3.7, 0.6], "optB88-vdW": [4.1, 4.0, 1.5], "spread": [0.0, 0.4, 3.4]}}]}}, "run_times": ["annealing of the layer with the learned potential PET-MAD and D3(BJ), 2 runs (153 to 166 atoms): 507 to 950 s each on 16 vCPUs (AMD EPYC).", "search for the precursor's poses on the layer with the learned potential PET-MAD and D3(BJ), 2 runs (159 to 172 atoms): 732 to 1,409 s each on 16 vCPUs (AMD EPYC).", "search for the precursor's reaction in the layer with the learned potential PET-MAD and D3(BJ), 3 runs (159 to 172 atoms): 2,591 to 4,400 s each on 16 vCPUs (AMD EPYC, Intel Xeon).", "r²SCAN+rVV10 relaxation of a molecule in the DFT code, with the learned potential PET-MAD choosing the steps, 2 runs (6 atoms): 60 to 104 s each on 8 vCPUs (AMD EPYC, Intel Xeon).", "r²SCAN+rVV10 single point of a molecule in the DFT code, with a search for lower electronic states, 2 runs (6 atoms): 59 to 100 s each on 8 vCPUs (AMD EPYC, Intel Xeon).", "r²SCAN+rVV10 relaxation, with the learned potential PET-MAD choosing the steps, 9 runs (159 to 172 atoms): 462 to 1,683 s each on 32 vCPUs (AMD EPYC, Intel Xeon).", "anneals by molecular dynamics, and relaxations with a learned potential, and not DFT, 3 runs (159 to 172 atoms): 110 to 185 s each on one shared H100.", "r²SCAN+rVV10 single point, with a search for lower electronic states, 8 runs (159 to 172 atoms): 307 to 1,064 s each on 32 vCPUs (AMD EPYC, Intel Xeon).", "r²SCAN+rVV10 relaxation, with the learned potential PET-MAD choosing the steps, 5 runs (153 to 166 atoms): 104 to 682 s each on 16 vCPUs (AMD EPYC, Intel Xeon).", "r²SCAN+rVV10 single point, with a search for lower electronic states, 4 runs (153 to 166 atoms): 1,071 to 4,528 s each on 16 vCPUs (AMD EPYC, Intel Xeon).", "r²SCAN+rVV10 held relaxation, with the learned potential PET-MAD choosing the steps (172 atoms): 692 s on 32 vCPUs (Intel Xeon).", "r²SCAN+rVV10 search for a saddle in the DFT code, with the learned potential PET-MAD choosing the steps, 4 runs (159 to 172 atoms): 1,031 to 3,631 s each on 32 vCPUs (Intel Xeon).", "rev-vdW-DF2 single point, with a search for lower electronic states, 4 runs (153 to 166 atoms): 687 to 1,302 s each on 16 vCPUs (AMD EPYC, Intel Xeon).", "optB88-vdW single point, with a search for lower electronic states, 4 runs (153 to 166 atoms): 776 to 2,275 s each on 16 vCPUs (AMD EPYC, Intel Xeon).", "rev-vdW-DF2 single point of a molecule in the DFT code, with a search for lower electronic states, 2 runs (6 atoms): 35 to 36 s each on 8 vCPUs (AMD EPYC, Intel Xeon).", "optB88-vdW single point of a molecule in the DFT code, with a search for lower electronic states, 2 runs (6 atoms): 36 s each on 8 vCPUs (AMD EPYC, Intel Xeon).", "rev-vdW-DF2 single point, with a search for lower electronic states, 8 runs (159 to 172 atoms): 238 to 787 s each on 32 vCPUs (AMD EPYC, Intel Xeon).", "optB88-vdW single point, with a search for lower electronic states, 8 runs (159 to 172 atoms): 231 to 619 s each on 32 vCPUs (AMD EPYC, Intel Xeon)."]}